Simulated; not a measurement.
{"formula": "LaNiRuP2", "space_group": "I-4m2", "property": "optical response and colour of a metal", "method": {"name": "r²SCAN", "program": "dft", "known_error": "In our tests on 21 metals, its reflectance near 633 nm missed the measured one by 4 percentage points in the median, but by 19 to 28 in copper, TiN and AuAl₂, and in an earlier test by 38 in VN."}, "notes": ["The spectrum is that of independent particles, without local fields or spin–orbit coupling. The free electrons' damping isn't calculated, but taken as 0.1 eV. The transitions between bands are smeared by 0.1 eV, and their lifetimes, which would smooth peaks and dips, are left out.", "A reflectance is a flat surface's at normal incidence, and the colour is that of its mirror reflection in daylight. They and ε are means over polarisations. The film is free-standing and has that mean ε, and the sunlight is AM1.5G. The sphere is far smaller than the wavelength, and a value for a range is a mean over photon energy.", "These are the figures of the magnetic order that is given, and can change much with that order. The plasma energy and colour can be far off if the moments are false. r²SCAN misplaces the f levels of La, so the transitions from or to them are unreliable.", "The lowest plasmon is taken as the first energy at which ε₁ rises through zero with an ε₂ under 2, or under 5 if that zero is sharp. The strongest peak of energy loss can lie far higher. Over 8 eV ε₁ often grazes zero, so the plasmon can be many eV wide, and another zero could have counted. Its energy hasn't been tested against measurement."], "caution": "The crystal's structure or ground state is in some doubt; see the notes after the results.", "structure": {"cell": {"a": 3.821, "c": 11.726}, "sites": [["La", "2a", 0, 0, 0], ["Ni", "2c", 0, 0.5, 0.25], ["Ru", "2d", 0, 0.5, 0.75], ["P", "4e", 0, 0, 0.3576]], "relaxed_in": "r²SCAN", "starting_structure": "a calculated one from the Alexandria database"}, "values": {"unscreened_plasma_energy_of_free_electrons_eV": 3.06, "least_unscreened_plasma_energy_over_polarisations_eV": 2.66, "polarisation_of_plasmon_and_onset": "across c", "lowest_plasmon_eV": 16.56, "interband_onset_eV": null, "reflectance_percent": {"450 nm": 43, "550 nm": 46, "633 nm": 49, "650 nm": 49}, "permittivity_at_633_nm": {"ε1": 0.59, "ε2": 15}, "interband_ε2": {"0.5 eV": 71, "0.75 eV": 57, "1 eV": 39, "1.25 eV": 28, "1.5 eV": 20, "2 eV": 15, "3 eV": 12, "5 eV": 9.3}, "colour_CIELAB": {"L*": 74, "a*": 1, "b*": 3, "C*": 3}, "sunlight_absorbed_by_an_opaque_piece_percent": 44, "daylight_through_a_10_nm_film_percent": 30, "width_of_hyperbolic_range_eV": 0.0, "absorption_of_a_small_sphere_in_water_um2_per_um3": {"400 to 700 nm": 18, "700 to 1350 nm": 6.2}, "mean_interband_ε2_from_800_to_2500_nm": 41}, "ground_state": {"method": "r²SCAN", "program": "dft", "energy_above_hull_meV_per_atom": 67, "magnetic_order": "ferromagnetic", "kind_of_order_is_decided_in_this_method": false}, "notes_on_the_results": {"notes": ["The free electrons' plasma energy is 3.06 eV (3.2 across c and 2.7 along c). The plasmon is given for light polarised across c, where the crystal conducts best. That polarisation's ε₁ first rises through zero at 1.79 eV, but with an ε₂ of 16 that is too damped to count as a plasmon. The lowest zero that is sharp, or has little loss, is the plasmon at 16.56 eV.", "For light polarised across c, the ε₂ of the transitions between bands is already over 1 at 0.3 eV, the lowest energy that is looked at, so no onset is given. A clear window, in which it stays under 1 just above the plasmon, is looked for only where the plasmon lies under 5 eV.", "At 633 nm, by axis, ε is 2.5 + 17i across c and −3.1 + 12i along c. Depending on the polarisation, it reflects 48% across c and 51% along c, a contrast of 3 points.", "The absorption of a small sphere of it in water has no strong, clear peak between 0.5 and 5 eV, but rises to 49 μm² per μm³ by 5 eV. The sphere's plasmon needs ε₁ near −3.5 and a small ε₂.", "From 5.87 eV to 7.76 eV, ε₁ is negative for one polarisation and positive for another, and that is the widest of several such stretches. But to count as hyperbolic it has to be larger in size than ε₂ in both, and no such range is 0.05 eV wide. Within that stretch it comes nearest at 6.51 eV, where ε is 1.6 + 5.5i across c and −1.8 + 6.2i along c.", "The remaining notes are on the crystal's structure and ground state.", "The magnetic order is undecided, since the lowest states are too close to rank with confidence. DFT often gives a metal weak moments that the real one lacks, so this one's may not be real."]}, "run_times": {"this_property": ["r²SCAN single point with independent-particle optics (5 atoms, 972 k-points, 486-point k-mesh for the optics, 77 bands, k·p interpolation between the k-points, spin-polarised): 1.7 min on 4 vCPUs (AMD EPYC)."]}}